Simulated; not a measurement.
{"formula": "CH3LiO3", "space_group": "Pna2_1", "property": "lattice thermal conductivity", "of": {"temperature_K": 300}, "method": {"name": "the phonons' Boltzmann equation with three-phonon, four-phonon and isotope scattering, and wave-like tunnelling between branches, on forces from r²SCAN+rVV10", "program": "The DFT code, phono3py 4.13 and FourPhonon 1.3, with our own scripts for the force constants", "known_error": "In our tests near 300 K, some in PBEsol, crystals that were too anharmonic for this method or had imaginary modes came out at 0.3 to 4 times the measured value."}, "notes": ["The crystal is taken as perfectly ordered, and any mixing of its elements on one kind of site, as in a solid solution, would usually lower the conductivity, and greatly if their masses differ widely.", "An element's sites are numbered in the order in which the structure lists them.", "Wavevectors q are in the reciprocal axes of the conventional cell.", "The remaining notes are on the crystal's structure and ground state.", "The gap in r²SCAN+rVV10 is typically 20 to 30% too narrow, by our tests."], "caution": "Some of these results are doubtful; see the notes after them.", "structure": {"cell": {"a": 9.917, "b": 6.206, "c": 4.759}, "sites": [["Li", "4a", 0.0515, 0.114, 0], ["H", "4a", 0.0196, 0.5197, 0.3843], ["H", "4a", 0.1275, 0.6038, 0.6046], ["H", "4a", 0.2087, 0.6482, 0.1068], ["C", "4a", 0.2008, 0.1083, 0.4821], ["O", "4a", 0.0301, 0.6055, 0.5561], ["O", "4a", 0.0917, 0.0815, 0.6115], ["O", "4a", 0.2142, 0.0943, 0.2199]], "relaxed_in": "r²SCAN+rVV10", "starting_structure": "a calculated one from the Materials Project"}, "values": {"conductivity_W_per_m_K": null}, "ground_state": {"method": "r²SCAN+rVV10", "program": "dft", "energy_above_hull_meV_per_atom": 68, "magnetic_order": "none"}, "notes_on_the_results": {"notes": ["The conductivity isn't settled, since the calculation gives its phonons a mean width of 49.0% of their frequencies, counting none as over 100%, which is too wide for the method, whose limit is 8%. That width may be the method's error, since the crystal has stiff bonds, with phonons up to 3494 cm⁻¹, and where such bonds swing, as in a molecular ion, this method can overstate four-phonon scattering. Without four-phonon scattering, whose calculated rates are unsure once they are so high, the mean width would be 3.5%. The fitted force constants give no imaginary phonon.", "Much of the heat would pass by tunnelling between modes, which this method overestimates in a crystal of weakly bound layers, chains or molecules. The solution itself came to 1.40 W/(m K), as a mean over directions. That and the figures below may be far off, and count as no values. In our tests, crystals that were too anharmonic mostly came out at 0.4 to 0.9 times their measured conductivities, but CuI at 4 times. The force constants were fitted to the forces in 70 randomly displaced supercells, with Born charges found by perturbation theory with r²SCAN.", "By direction, the solution came to 1.85 W/(m K) along a, 0.52 along b and 1.82 along c. The lowest isn't settled, since much of it is tunnelling between modes, which this method overestimates across weakly bound layers or chains. The middle principal value, 1.82, may be too high, since 84% of it is tunnelling between modes, which this method overestimates across weakly bound chains or molecules.", "The heat capacity is 2.26 MJ/(m³ K). In displacements as large as classical thermal motion's, the cubic forces are 17% of the harmonic ones. The strongest bonds set that figure, which says little of a loosely held atom. Over all the modes, most of which carry little heat, the phonons' widths are on average 49.0% of their frequencies, and would be 3.5% without four-phonon scattering. Four-phonon collisions make 77% of the scattering of those that carry the heat.", "Half of the heat is carried by phonons below 59 cm⁻¹, and nine tenths below 521, in a spectrum that reaches 3494 and whose widest gap runs from 1701 to 2962. Half is carried by free paths of over 1.0 nm, in modes that hold 0.90% of the heat capacity. Half is carried by phonons that are faster than 2.2 km/s, and half by those that live longer than 0.39 ps. These medians follow whichever modes still carry the heat, so more scattering can raise them.", "By frequency, in steps of 100 cm⁻¹ from zero, the shares of the heat are 72, 7, 4, 1, 3, 3, 4 and 3%, with 2% above 800. By branch, counted from the lowest at each wavevector, the first 6 carry 20, 22, 7, 15, 6 and 2%, and the other 90 together 30%.", "These are the 8 modes with the largest shares of the heat on this mesh of 147 wavevectors, each with its number of equivalent wavevectors, its frequency, speed and lifetime, and their joint share: branch 4 at q = (0, 0, 1/7), ×2, 59 cm⁻¹, 5.5 km/s, 1.4 ps, 9.1%; branch 2 at q = (0, 0, 1/7), ×2, 32 cm⁻¹, 2.9 km/s, 3.9 ps, 7.6%; branch 2 at q = (0, 1/7, 1/7), ×4, 35 cm⁻¹, 2.9 km/s, 1.5 ps, 4.5%; branch 1 at q = (1/3, 1/7, 0), ×4, 33 cm⁻¹, 2.6 km/s, 1.4 ps, 4.1%; branch 1 at q = (0, 1/7, 0), ×2, 12 cm⁻¹, 1.6 km/s, 9.8 ps, 3.9%; branch 3 at q = (0, 1/7, 0), ×2, 31 cm⁻¹, 3.7 km/s, 1.6 ps, 3.4%; branch 1 at q = (1/3, 0, 0), ×2, 19 cm⁻¹, 1.7 km/s, 4.0 ps, 3.2%; branch 4 at q = (0, 1/7, 1/7), ×4, 60 cm⁻¹, 5.1 km/s, 0.21 ps, 2.0%. The modes nearest Γ also stand for the longer waves that the mesh misses, so their shares, and those of the lowest frequencies, depend on the mesh. The four-phonon rates are sampled at random, so the lifetime and share of a mode that is scattered mostly that way can be far off.", "It would be 87% higher without four-phonon scattering, the same with one isotope of each element, and the same by relaxation times, which treat every collision as resisting the flow. Tunnelling between modes gives 88% of it, or 1.2 W/(m K), which is left out of the shares of the heat above. Our own correction for the longest sound waves, which phono3py's mesh samples poorly, gives 2% of the conductivity. In grains of 100 nm, whose walls scatter every phonon, it is 1.39 W/(m K), or 99% as much. That includes 1.2 W/(m K) of tunnelling, which was calculated again with the walls' scattering added to the modes' widths. Of the heat in those grains, tunnelling aside, half is carried below 59 cm⁻¹ and nine tenths below 528, and the lowest three branches carry 47%. Tunnelling isn't calculated again for the mean values without four-phonon scattering and with one isotope of each element, but is held at 1.2 W/(m K).", "By the fitted force constants, the lowest optical mode at Γ is 46 cm⁻¹, moving the atoms mostly along b, with 77% of its kinetic energy on O (38% on O2 and 33% on O1) and 14% on Li; and the lowest mode of the waves that double the cell, at q = (1/2, 0, 0), is 29 cm⁻¹, moving the atoms mostly along b, with 71% of its kinetic energy on O (28% on O2 and 26% on O1), 14% on C and 11% on Li. Under 40 cm⁻¹ the fit can be off by tens of cm⁻¹, and can hide a weak instability. A mode can be low because its atoms are heavy, so these shares needn't show which atom is held most loosely.", "At 300 K its phonons are strongly damped. Heat then also shifts their frequencies, which is left out, and can change the value by a third or more. The widths and the four-phonon share may be too high, and the conductivity too low, since the crystal has stiff bonds, with phonons up to 3494 cm⁻¹, and where such bonds swing, as in a molecular ion, this method can overstate four-phonon scattering. Hydrogen's zero-point motion is large, and its effect on the force constants is left out. In our test, r²SCAN gave LiH 1.5 times its measured conductivity, and NaH 3 times a pressed pellet's.", "In its harmonic spectrum, by frozen waves, a mode at Γ or on the zone's boundary is too soft, beside the calculation's noise, to be sure of its frequency or that it's real."]}, "run_times": {"this_property": ["Drawing of randomly displaced supercells: 4 s on 4 vCPUs (AMD EPYC).", "r²SCAN+rVV10 single point, 74 runs: from 7 s (160 atoms, 2 k-points) to 17 s (160 atoms, 6 k-points) on 16 vCPUs (AMD EPYC), summing to 13 min.", "r²SCAN DFPT permittivity and Born charges with their ground state (32 atoms, 36 k-points, further k-points of its own for the field's response): 11 s on 16 vCPUs (AMD EPYC).", "phono3py and FourPhonon, phonon Boltzmann transport with three-phonon scattering and randomly sampled four-phonon processes, after a fit of force constants to given forces (32 atoms, 147 three-phonon q-points): 16 min on 16 vCPUs (AMD EPYC).", "Together these used 7.9 vCPU-hours."]}}